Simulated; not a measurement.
{"step": "CH3NC(CH3)O* + O* → CH3C(O)NCH2* + OH*", "face": "Ir(111)", "about": "Part of a network of reactions for the thermal atomic layer deposition of Ir on itself. The slab was cut from the crystal at rev-vdW-DF2's lattice (a = 3.859 Å), and is 11.1 Å thick, with its lowest 67% of atoms held. In rev-vdW-DF2's tests of this slab with Cl, CO and an adatom, a finer k-mesh than the energies' moved an energy of adsorption by up to 0.02 eV (1.0%), a wider cell (where the site was the same) by 0.05 eV (2.3%), and more held layers by 0.06 eV (2.9%), where the percentages are of those energies' mean size.", "method": "Plane-wave PAW DFT in our DFT code. rev-vdW-DF2 made the structures and vibrations, from starts that learned potentials proposed, and r²SCAN+rVV10, optB88-vdW and RPBE are single points on those structures. optB88-vdW is close kin to rev-vdW-DF2, so their agreement shows little, and RPBE has no dispersion, so it binds large fragments too weakly. A star marks what is adsorbed. Each fragment is alone in its cell on a clean face, where a film that grows is crowded and rough. Energies are electronic, with no zero-point energy unless they say so. The slab is Ir96, with its lowest 64 atoms held, in a cell of 1.03 nm² by 30 Å, with a dipole correction. Its k-mesh is 2×2 shifted for structures and 3×3 shifted for energies, which are extrapolated from a Gaussian smearing of 0.2 eV. Each energy had a search for lower electronic states. rev-vdW-DF2's also tested for a magnet, and the other methods have spin only where it found one. Wavenumbers are with the slab held still, so by the reduced mass the stretch of a bond to one of its atoms is too low, by up to about half where that atom is much the lighter. Reactants and products are each at their lowest found, and apart, from runs that aren't among those timed here. Atoms count as bonded within 1.22 times the sum of their covalent radii plus 0.1 Å, and hollows of different stacking aren't told apart.", "search": "The learned potential PET-MAD began 18 scans and 40 guesses with the bonds half made, and refined the lowest, which it also tried at 24 other places. Another learned potential climbed from 32 copies of the lowest tops. DFT tried 4 of the lowest paths, and a lower one may exist. Moves between sites and conformers are taken to be faster than the step. One calculator jumped between all these structures, which is the likely cause of any warning on its trajectory's energy.", "known_errors": ["Against 15 barriers of small molecules on Ru, Rh, Ir and NiAl, derived from measurements (three are those of functionals that match molecular beams, one of them RPBE), the mean absolute error was 0.41 eV (46% of the mean size) in rev-vdW-DF2, 0.50 (55%) in r²SCAN+rVV10, 0.35 (39%) in optB88-vdW and 0.16 (18%) in RPBE. On average rev-vdW-DF2 put the 7 from the gas 0.56 eV (77%) too low, the 5 splittings on the surface 0.29 eV (31%) too low and the 3 recombinations 0.28 eV (22%) too high. In rev-vdW-DF2, 29 differences between them of over 0.2 eV (0.87 on average) were 58% off, and 86% had the right sign. So rev-vdW-DF2 missed our pass mark (0.2 eV and 25%, with differences under 50% off and 85% right in sign). RPBE met it. Trends between faces are barely tested. No measured case had a halogen, a precursor or a large ligand, or was on Mo or a silicide.", "A random 162 steps were searched again on PET-MAD alone, about three times as hard and from another seed. In rev-vdW-DF2 its top was over 0.1 eV lower (about 14% of a typical barrier) in 24, and that much higher in 11. Only 10 of the lower ones were converged saddles that lead to the products, and those were at most 0.5 eV lower.", "As a test of the program alone, VASP made r²SCAN+rVV10 single points on the same structures for 1099 steps of smaller fragments without spin. Its barriers differed from our DFT code's by a mean 0.004 eV (0.6% of their mean size), and by at most 0.03."], "outcome": "The top is a saddle that was converged on DFT's forces, with a negative curvature along its mode. DFT relaxations from its two sides gave the structures before and after it. Those could stop at 0.05 eV/Å, so either may be a shelf and no true minimum.", "top_above_the_reactants_eV": {"rev-vdW-DF2": 1.52, "r²SCAN+rVV10": 1.58, "optB88-vdW": 1.62, "RPBE": 1.76, "range": "0.24 eV, 15% of their mean size (0.10 eV without RPBE)"}, "reaction_energy_eV": {"rev-vdW-DF2": 0.18, "r²SCAN+rVV10": 0.13, "optB88-vdW": 0.27, "RPBE": 0.4, "range": "0.27 eV, 110% of their mean size (0.14 eV without RPBE)", "signs": "agree"}, "rates": {"about": "By transition-state theory, at kT/h over the highest in free energy of the top and the two sides, with no tunnelling, diffusion or count of equivalent paths. Where two fragments meet, a constant is per site, and is to be multiplied by both coverages. The adsorbate's atoms vibrate harmonically on a rigid slab, with imaginary modes and those under 50 cm⁻¹ raised to that, which understates the entropy of what is loosely bound.", "°C": [200, 300, 400], "forward": {"rev-vdW-DF2_zero_point_change_to_the_top_eV": -0.17, "rev-vdW-DF2_prefactor_over_the_top_at_300_°C_per_s": "9.9e+11", "log10_rate_constant_per_s": {"rev-vdW-DF2": [-2.5, 0.1, 1.9], "r²SCAN+rVV10": [-3.1, -0.4, 1.5], "optB88-vdW": [-3.5, -0.8, 1.2], "RPBE": [-5.0, -2.0, 0.1], "range": [2.5, 2.1, 1.8], "range_without_RPBE": [1.0, 0.9, 0.7]}}, "backward": {"rev-vdW-DF2_zero_point_change_to_the_top_eV": -0.14, "rev-vdW-DF2_prefactor_over_the_top_at_300_°C_per_s": "3.8e+12", "log10_rate_constant_per_s": {"rev-vdW-DF2": [-0.3, 2.0, 3.6], "r²SCAN+rVV10": [-1.5, 1.0, 2.8], "optB88-vdW": [-0.3, 2.0, 3.6], "RPBE": [-0.6, 1.8, 3.4], "range": [1.2, 1.0, 0.8], "range_without_RPBE": [1.2, 1.0, 0.8]}}}, "in_rev-vdW-DF2": {"apart": {"CH3NC(CH3)O*": "N to 1 Ir; O to 1 Ir", "O*": "O to 3 Ir", "CH3C(O)NCH2*": "C to 1 Ir; N to 2 Ir; O to 1 Ir", "OH*": "O to 2 Ir"}, "along_the_path": {"before": {"eV_against_the_top_on_the_structures_mesh": -1.48, "parting_C1–H3_Å": 1.1, "forming_H3–O12_Å": 4.17, "bonded": "N to 1 Ir; O to 1 Ir; O to 3 Ir"}, "top": {"eV_against_the_top_on_the_structures_mesh": 0.0, "parting_C1–H3_Å": 1.38, "forming_H3–O12_Å": 1.35, "bonded": "N to 1 Ir; O to 1 Ir; O to 2 Ir"}, "after": {"eV_against_the_top_on_the_structures_mesh": -0.92, "parting_C1–H3_Å": 2.23, "forming_H3–O12_Å": 0.98, "bonded": "C to 1 Ir; N to 1 Ir; O to 1 Ir; O to 2 Ir"}}, "at_the_top": {"bonds_to_the_slab_Å": {"N5–Ir(s)": [2.05], "O11–Ir(s)": [2.1], "O12–Ir(s)": [2.05, 2.06]}, "own_bonds_Å": {"C1–H3": 1.38, "C1–N5": 1.44, "N5–C6": 1.34, "C6–C7": 1.5, "C6–O11": 1.28}, "bader_charge_e": -0.99, "bader_charges_e": {"C1": 0.13, "N5": -1.08, "C6": 1.26, "C7": 0.02, "O11": -1.06, "O12": -0.84}, "work_function_eV": {"clean": 5.75, "with_it": 4.67}, "d_band_centre_of_the_bonded_atoms_when_clean_eV": -2.13, "largest_move_of_a_slab_atom_Å": 0.09, "wavenumbers_cm-1": "1478i 65 122 157 168 187 275 281 291 342 369 438 527 544 568 600 605 838 987 1005 1010 1094 1113 1254 1300 1341 1373 1395 1424 1438 1458 2939 2947 2992 3018 3064", "structure_Å": "C1 0.00 0.00 2.36; H2 -0.87 -0.67 2.33; H3 1.26 -0.15 1.83; H4 0.48 -0.11 3.35; N5 -0.33 1.36 2.01; C6 0.16 2.41 2.67; C7 0.64 2.29 4.09; H8 0.68 3.29 4.53; H9 1.66 1.87 4.09; H10 0.00 1.64 4.69; O11 0.26 3.58 2.14; O12 2.49 0.36 1.59; Ir(s) -0.96 1.51 0.06; Ir(s) 0.41 3.86 0.06; Ir(s) 1.86 1.49 0.00; Ir(s) 3.14 -0.88 0.08"}}, "run_times": ["a search for a fragment's poses with the learned potential PET-MAD (107 atoms): 972 s on 16 vCPUs (Intel Xeon).", "a search for a step's saddles with the learned potential PET-MAD (108 atoms): 2,229 s on 16 vCPUs (AMD EPYC).", "rev-vdW-DF2 search for a saddle and its ends in our DFT code, with the learned potential PET-MAD choosing the steps, 2 runs (108 atoms): 1,179 to 1,791 s each on 16 vCPUs (Intel Xeon).", "rev-vdW-DF2 relaxation of a slab in our DFT code (96 atoms): 58 s on 16 vCPUs (AMD EPYC).", "rev-vdW-DF2 single point on a slab in our DFT code, with a search for lower electronic states, 3 runs (96 to 108 atoms): 37 to 595 s each on 16 vCPUs (AMD EPYC).", "r²SCAN+rVV10 single point on a slab in our DFT code, with a search for lower electronic states, 2 runs (96 to 108 atoms): 276 to 306 s each on 16 vCPUs (AMD EPYC).", "optB88-vdW single point on a slab in our DFT code, with a search for lower electronic states, 2 runs (96 to 108 atoms): 70 to 89 s each on 16 vCPUs (AMD EPYC).", "RPBE single point on a slab in our DFT code, with a search for lower electronic states, 2 runs (96 to 108 atoms): 52 to 77 s each on 16 vCPUs (AMD EPYC).", "searches for saddles and their ends with a learned potential, and not DFT (108 atoms): 7 s on one shared H100.", "rev-vdW-DF2 force constants of an adsorbate by finite differences in our DFT code, 2 runs (108 atoms): 963 to 2,689 s each on 16 vCPUs (AMD EPYC, Intel Xeon)."]}